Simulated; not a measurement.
{"material": "A free film of monoclinic (P2₁/c) Hf0.5Zr0.5O2 with (001) faces, 6 layers of cations thick, at its crystal's own lattice, with 1 × (O replaced by 2 F) on each face of the cell", "series": ["A free film of monoclinic (P2₁/c) Hf0.5Zr0.5O2 with (001) faces, 6 layers of cations thick, at its crystal's own lattice, with both faces ended alike. What changes is the ending.", "A free film of a compound in the phase monoclinic (P2₁/c) with (001) faces, 6 layers of cations thick, at its crystal's own lattice, with 1 × (O replaced by 2 F) on each face of the cell. What changes is the compound.", "A free film of monoclinic (P2₁/c) Hf0.5Zr0.5O2 with (001) faces, 6 layers of cations thick, at its crystal's own lattice, with n × (O replaced by 2 F) on each face of the cell. What changes is the number n.", "A free film of Hf0.5Zr0.5O2 with faces that come from the fluorite cube's {100}, 6 layers of cations thick, at its crystal's own lattice, with 1 × (O replaced by 2 F) on each face of the cell. What changes is the phase and its face."], "method": "Plane-wave PAW DFT in VASP 6.6.1, with static nuclei and a 600 eV cutoff, on a neutral periodic film of Hf6Zr6O22F4 with 14 Å of vacuum and a dipole correction. It was cut from the crystal's r²SCAN+rVV10 structure (indexed on a cell of 5.109, 5.208 and 5.269 Å at 90.0°, 99.2° and 90.0°), with a face of 5.109 × 5.208 Å at 90.0°. Hf and Zr fill alternate planes, which cross the film. Energies are on a 2×2 k-mesh that is shifted off Γ. Levels are on a 2×2 one with Γ, which can miss a band's edge, and so are HSE06's energies, as differences from r²SCAN+rVV10's. One-shot HSE06 is HSE06's energy and levels on r²SCAN+rVV10's orbitals, without self-consistency. There is no vibrational energy, substrate or electrode. The learned potential PET-MAD, with an electrostatic term of ours, relaxed 858 arrangements of a face on 1 cut of the crystal, with the inside held, and then 30 whole films. With its steps, r²SCAN+rVV10 relaxed 3 structures, and this is the lowest that keeps the phase. The others ended +0.02 and +0.04 eV from it. No larger cell was searched, and no other phase unless the film fell into it. Every atom was free, with no symmetry. The other functionals' values are single points on that structure and on its crystal's. By our own marks, a film keeps its phase if at most a twentieth of its middle layers' bonds break, as few are new, and as vectors they lie within 0.42 Å of the crystal's on average. A bond that moves by over 1.2 Å counts as broken.", "known_errors": ["We have no measured energy for this sort of ending.", "The crystals' ionisation energies in HSE06, one-shot or self-consistent, against 9 from photoemission on oxides and GaN: 7% off on average (our mark is 10%), and 3 are too large in size; the changes between them are 71% off (mark 50%), and 24 of 27 go the right way. This missed our marks.", "A search with twice the effort, from another seed, found a lower form, by over 0.02 J/m², in 3 of 34 films with an ending or moved ions that keep their phase. The largest gain was 0.09 J/m², or 8% of their mean surface energy.", "The records give the forms so found, but a film with no such start may have missed as much.", "In PBEsol, Quantum ESPRESSO's energies for each area differ from VASP's by 1.1% on average, in 82 of our bare films.", "On average over the 306 of our bare Hf0.5Zr0.5O2 films that had both, one-shot HSE06 differs from self-consistent HSE06 by 0.2% in the energy for each area, +0.05 eV (+0.6%) in the ionisation energy and +0.13 eV (+2.4%) in the gap."], "thickness_at_the_crystal's_density_nm": 1.56, "r²SCAN+rVV10_phase": "Of the 42 bonds that its middle has as cut, it has broken 0, and it has made 0 new. As vectors they lie 0.02 Å from the crystal's. The coordination there is 6.7. So it keeps its phase.", "energies": {"about": "The film's energy over that of its crystal and the gases, for the area of its two faces, so it's their mean. The cell takes up 4 HF and gives off 2 H2O, as free molecules at 0 K.", "surface_energy_J_per_m2": {"r²SCAN+rVV10": 0.125, "r²SCAN": -0.063, "PBEsol": 0.015, "LDA": 0.06, "one-shot HSE06": -0.06, "HSE06": -0.063}, "the_compound's_usual_phase": "monoclinic (P2₁/c)", "the_film's_energy_over_that_phase's_crystal_and_the_gases_meV_per_cation": {"r²SCAN+rVV10": 34.9, "r²SCAN": -17.1, "PBEsol": 4.4, "LDA": 16.8, "one-shot HSE06": -16.6, "HSE06": -17.2}, "its_own_crystal's_part_of_that_meV_per_cation": {"r²SCAN+rVV10": 0.4, "r²SCAN": 0.3, "PBEsol": 0.1, "LDA": 0.3, "one-shot HSE06": 0.1, "HSE06": 0.1}, "coverage": "3.76 × (O replaced by 2 F) per nm²", "energy_of_the_change_from_the_bare_film_eV": {"for": "each (O replaced by 2 F)", "r²SCAN+rVV10": -2.988, "r²SCAN": -2.877, "PBEsol": -2.663, "LDA": -3.065, "one-shot HSE06": -2.662, "HSE06": -2.662, "methods_agree_on_the_sign": "yes"}}, "r²SCAN+rVV10_stress": {"about": "The film's stress beyond its crystal's, as the mean of its two faces. It's positive where a face would shrink, and x is along the cell's first axis.", "surface_stress_N_per_m": {"xx": 1.21, "yy": 0.48, "xy": 1.17}}, "levels_eV": {"the_top's_vacuum_over_the_bottom's": {"r²SCAN+rVV10": 0.07, "r²SCAN": 0.07, "PBEsol": 0.07, "LDA": 0.07, "HSE06": 0.08}, "about_the_edges": "Against the vacuum beside each face. The film's own edges are its last filled and first empty levels, wherever in the film they lie. The crystal's edges are those of the bulk, placed by the mean potential at the middle layers' cations, so they leave out surface states and confinement.", "the_film's_own_edges": {"r²SCAN+rVV10": {"top": {"ionisation_energy": 7.56, "electron_affinity": 3.35}, "bottom": {"ionisation_energy": 7.48, "electron_affinity": 3.27}, "gap": 4.21}, "one-shot HSE06": {"top": {"ionisation_energy": 8.32, "electron_affinity": 2.89}, "bottom": {"ionisation_energy": 8.25, "electron_affinity": 2.82}, "gap": 5.43}, "HSE06": {"top": {"ionisation_energy": 8.31, "electron_affinity": 2.99}, "bottom": {"ionisation_energy": 8.23, "electron_affinity": 2.92}, "gap": 5.31}}, "the_crystal's_edges": {"r²SCAN+rVV10": {"top": {"ionisation_energy": 7.72, "electron_affinity": 3.4}, "bottom": {"ionisation_energy": 7.65, "electron_affinity": 3.33}, "gap": 4.32}, "one-shot HSE06": {"top": {"ionisation_energy": 8.46, "electron_affinity": 2.95}, "bottom": {"ionisation_energy": 8.38, "electron_affinity": 2.87}, "gap": 5.51}, "HSE06": {"top": {"ionisation_energy": 8.47, "electron_affinity": 3.05}, "bottom": {"ionisation_energy": 8.39, "electron_affinity": 2.98}, "gap": 5.41}}, "change_in_the_crystal's_ionisation_energy_from_the_bare_film_as_the_faces'_mean": {"r²SCAN+rVV10": 0.0, "one-shot HSE06": 0.01, "HSE06": 0.05, "methods_agree_on_the_sign": "too close to tell"}}, "r²SCAN+rVV10_structure": {"about": "Coordinations are Hoppe's effective ones, with their weighted bond lengths. An anion's charge is Bader's, with its hydrogens'. A face's anions are those down to 1.2 Å under its outer layer of cations.", "space_group_within_0.05_A": "P1", "its_cut_leaves_two_like_faces": true, "the_crystal": {"coordination": 6.7, "bond_A": 2.134, "bader_charge_e": 2.66, "anions": ["4 O on 3 cations at 2.09 Å, -1.31 e", "4 O on 4 cations at 2.20 Å, -1.36 e"]}, "layers_of_cations_from_the_top": {"coordination": [6.0, 6.7, 6.7, 6.7, 6.7, 5.9], "bond_A": [2.086, 2.135, 2.134, 2.134, 2.134, 2.084], "bader_charge_e": [2.69, 2.66, 2.66, 2.66, 2.66, 2.68]}, "spacings_between_them_A": [2.591, 2.607, 2.605, 2.607, 2.59], "their_changes_from_the_crystal's_percent": [-0.4, 0.3, 0.1, 0.3, -0.4], "each_face's_anions_and_any_foreign_ones_inside": {"top": ["2 F on 2 cations at 2.13 Å, -0.75 e", "1 O on 2 cations at 1.96 Å, -1.22 e", "1 O on 3 cations at 2.10 Å, -1.31 e"], "bottom": ["2 F on 2 cations at 2.14 Å, -0.75 e", "1 O on 2 cations at 1.96 Å, -1.23 e", "1 O on 3 cations at 2.09 Å, -1.31 e"]}, "cell_A": [[5.109, 0.0, 0.0], [0.0, 5.208, 0.0], [0.0, 0.0, 29.6]], "fractional_positions": {"F": "0.4035 0.2362 0.7638; 0.3369 0.7164 0.7580; 0.8380 0.2871 0.2422; 0.7788 0.7779 0.2362", "O": "0.9314 0.1584 0.7354; 0.8365 0.6604 0.7068; 0.4747 0.2400 0.6790; 0.3827 0.7589 0.6720; 0.0305 0.3389 0.6490; 0.9122 0.8439 0.6174; 0.5601 0.2620 0.5918; 0.4613 0.7446 0.5844; 0.1130 0.1636 0.5603; 0.9964 0.6601 0.5292; 0.6424 0.2432 0.5038; 0.5442 0.7599 0.4966; 0.1961 0.3399 0.4723; 0.0801 0.8435 0.4410; 0.7253 0.2605 0.4161; 0.6265 0.7431 0.4086; 0.2802 0.1643 0.3841; 0.1631 0.6624 0.3519; 0.8036 0.2427 0.3286; 0.7127 0.7606 0.3214; 0.3556 0.3413 0.2945; 0.2566 0.8508 0.2655", "Zr": "0.6089 0.9686 0.7251; 0.6887 0.5440 0.6400; 0.7714 0.9608 0.5515; 0.8546 0.5432 0.4635; 0.9385 0.9625 0.3758; 0.0348 0.5667 0.2849", "Hf": "0.1614 0.4392 0.7149; 0.2559 0.0411 0.6249; 0.3390 0.4603 0.5372; 0.4226 0.0437 0.4492; 0.5046 0.4602 0.3607; 0.5868 0.0361 0.2766"}}, "run_times": ["a search of the faces with the learned potential PET-MAD, 5 runs (36 to 38 atoms): 168 to 323 s each on 16 vCPUs (AMD EPYC, Intel Xeon).", "relaxations with the learned potential PET-MAD, 2 runs (36 to 38 atoms): 35 to 45 s each on 8 vCPUs (AMD EPYC).", "a film's PBEsol single point in Quantum ESPRESSO (36 atoms): 506 s on 16 vCPUs (AMD EPYC).", "a crystal's PBEsol single point in Quantum ESPRESSO (12 atoms): 38 s on 8 vCPUs (AMD EPYC)."]}